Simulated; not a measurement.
{"formula": "CsUF6", "space_group": "R-3", "property": "electric field gradients and quadrupole couplings", "method": {"name": "r²SCAN+U (U = 1 eV on uranium)", "program": "dft", "known_error": "In our tests on 74 crystals, none a known magnet or with a U, 83 quadrupole couplings lay typically 10% from the measured ones, but small ones can be far off, and in four salts with nearly degenerate d orbitals Fe's Mössbauer splittings were mostly 1.6 to 3 times too large."}, "notes": ["The gradients are for atoms at rest. Vzz is the tensor's principal value of largest size. A coupling is the size of eQVzz/h, for the isotope's tabulated quadrupole moment Q (Stone, IAEA, INDC(NDS)-0833, 2021).", "Spin–orbit coupling is left out, which can move the gradients at and beside U. In our tests it moved some heavy elements' by next to nothing, and Bi's in Bi₂Se₃ by over half.", "The gradients are those of the magnetic state, whose order, uneven filling of the orbitals or slight distortion can give a site a gradient or an asymmetry that the structure's symmetry forbids. Where it makes a site's atoms differ, the largest is given. An NQR line leaves out the hyperfine field of that order, which would split it.", "The remaining notes are on the crystal's structure and ground state.", "The ground state's moments on uranium are the spins alone, without the orbital moments that spin–orbit coupling brings. The real moments on uranium, and their order, may be quite different, or they may vanish.", "In our tests on UO₂, CeO₂ and CeF₃, the gap in r²SCAN+U was about 1 to 3 eV too narrow (against the measured gaps in Chen and Kaltsoyannis, J. Phys. Chem. C 126, 11426, 2022; Lukens et al., Chemical Science, 2023; and Itoh et al., Journal of Luminescence, 2009).", "With spin–orbit coupling a gap in r²SCAN+U is usually too narrow, so it needn't be nearer the real one than the gap without.", "r²SCAN+U can choose the wrong magnetic order, or give one to a crystal that really has none."], "caution": "The crystal's structure or ground state is in some doubt; see the notes after the results.", "structure": {"cell": {"a": 8.018, "c": 8.304}, "sites": [["Cs", "3a", 0, 0, 0], ["U", "3b", 0, 0, 0.5], ["F", "18f", 0.0462, 0.2268, 0.6506]], "relaxed_in": "r²SCAN+U (U = 1 eV on uranium)", "starting_structure": "a measured one from the Crystallography Open Database"}, "values": {"sites": {"Cs": {"Vzz_1e21_V_per_m2": 7.47, "asymmetry": 0.0, "Vzz_axis": "along c", "isotope": "133Cs", "quadrupole_coupling_size_MHz": 0.619, "highest_NQR_line_MHz": 0.133}, "U": {"Vzz_1e21_V_per_m2": null}, "F": {"Vzz_1e21_V_per_m2": 3.91, "asymmetry": 0.22}}}, "ground_state": {"method": "r²SCAN+U", "program": "dft", "energy_above_hull_meV_per_atom": 0, "magnetic_order": "ferromagnetic", "kind_of_order_is_decided_in_this_method": false}, "notes_on_the_results": {"notes": ["In 10²¹ V/m², Vzz comes out as −18.9 (asymmetry 0.00) at U. That isn't given as a value, since the f shell may be partly filled, and this calculation can't be relied on for which of its orbitals are filled.", "The remaining notes are on the crystal's structure and ground state.", "The magnetic order is undecided, since the lowest states are too close to rank with confidence.", "The electrons with a U may settle in several states, and this is the lowest that a search found in this cell."]}, "run_times": {"this_property": ["r²SCAN+U single point with electric field gradients (8 atoms, 432 k-points, spin-polarised): 16 s on 16 vCPUs (AMD EPYC)."]}}